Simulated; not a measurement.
{"formula": "Sc4SiSe3", "space_group": "I4/mmm", "property": "surface energy and work function", "of": {"face": "(1 0 1)", "termination": "half a plane of ScSe, with ScSe at 1.25 Å and ScSi at 2.44 Å beneath it as cut"}, "method": {"name": "r²SCAN on a slab", "program": "dft", "known_error": "In our r²SCAN tests, work functions were 0.2 eV too low on average and up to 0.7 (37 faces of 16 crystals), and five elements' mean surface energies within 21% of measurement; compounds' are untested."}, "notes": ["The surface stress is rough: in our test on one face of a metal, it went from 0.8 to 1.9 N/m with the mesh and the thickness.", "The cut leaves half of one plane on each side, and a face that ends in a whole plane can have very different values.", "The cut breaks 14.9 Sc–Se (2.72 to 2.89 Å) and 3.0 Sc–Si (2.72 Å) bonds per nm², for the two new faces together.", "The slab is bare and stoichiometric. A learned potential (PET-OMat) chose its cut and starting positions, from which r²SCAN relaxed it. A reconstruction may have been missed, and no other thickness was tried."], "values": {"surface_energy_J_per_m2": 0.89, "work_function_eV": 3.06, "tensile_surface_stress_averaged_over_directions_N_per_m": 1.1, "outer_atoms_move_out_from_slab_middle_A": {"Sc": -0.31, "Se": 0.13}}, "structure": {"cell": {"a": 5.449, "c": 11.011}, "sites": [["Sc", "4c", 0, 0.5, 0], ["Sc", "4e", 0, 0, 0.2375], ["Si", "2a", 0, 0, 0], ["Se", "2b", 0, 0, 0.5], ["Se", "4d", 0, 0.5, 0.25]], "relaxed_in": "r²SCAN", "starting_structure": "a calculated one from the Alexandria database", "slab": {"atoms": 48, "thickness_A": 14.7, "surface_cell": {"a": 5.45, "b": 12.29, "gamma": 90.0}}}, "ground_state": {"method": "r²SCAN", "program": "dft", "energy_above_hull_meV_per_atom": 3, "magnetic_order": "none"}, "notes_on_the_results": {"notes": ["Another cut of this face gives 0.88 J/m², as the mean of its two sides."]}, "run_times": {"this_property": ["The learned potential PET-OMat, first guess at the structure, which DFT may not use (8 atoms): 14 s on 4 vCPUs (AMD EPYC).", "The learned potential PET-OMat, screening and relaxations of candidate slabs, 3 runs (at most 112 atoms): from 40 s (1 face) to 98 s (12 faces) on 16 vCPUs, summing to 3.1 min.", "r²SCAN relaxation in a fixed cell, 4 runs (cell with vacuum): from 19 s (24 atoms, 49 k-points, 5 steps) to 57 s (48 atoms, 21 k-points, 4 steps) on 16 vCPUs (AMD EPYC), summing to 2.5 min.", "r²SCAN single point, 6 runs: from 23 s (32 atoms, 50 k-points, cell with vacuum) to 82 s (48 atoms, 50 k-points, cell with vacuum) on 16 vCPUs (AMD EPYC), summing to 4.3 min.", "r²SCAN single point, 2 runs (8 atoms): 52 s (1,200 k-points) and 55 s (1,400 k-points) on 4 vCPUs (AMD EPYC).", "Together these used 2.8 vCPU-hours.", "These runs were for 4 cuts of its faces together."]}}